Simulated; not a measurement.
{"formula": "Ti2AlN", "space_group": "P6_3/mmc", "property": "the elastic constants, and the bulk, shear and Young's moduli", "method": {"name": "small strains, starting from the crystal as relaxed in OFR2", "program": "VASP 6.6.1", "run_in": "OFR2", "as_run": ["VASP strained the relaxed crystal, in OFR2."], "in_general": "The cell is strained slightly along each independent direction, its atoms are relaxed, and the elastic constants are read from the stresses, in the ground state's own method and magnetic order. The moduli are Hill's means for a dense polycrystal at 0 K. They say how a perfect crystal gives at first, and nothing of when it yields or breaks. Our DFT code, VASP or ABINIT gives the forces and stresses, and our own scripts fit the constants to them. Outside our DFT code they also relax the atoms, and they correct VASP's stress for its cutoff."}, "notes": ["VASP strained the relaxed crystal, in OFR2."], "values": {"bulk_modulus_in_GPa": 169, "shear_modulus_in_GPa": 128, "Young's_modulus_in_GPa": 306}, "structure": {"cell": {"a": 2.966, "c": 13.563}, "sites": [["Ti", "4f", "1/3", "2/3", 0.5857], ["Al", "2c", "1/3", "2/3", 0.25], ["N", "2a", 0, 0, 0]], "relaxed_in": "OFR2", "starting_structure": "a calculated one from the Materials Project"}, "notes_on_the_results": {"notes": ["Elastic constants in GPa (atoms relaxed under strains of about 2%, x along a and y in the plane of a and b): C₁₁ = 336, C₁₂ = 74.0, C₁₃ = 97.0, C₃₃ = 309, C₄₄ = 136.", "A polycrystal, by Hill's mean: bulk modulus 169 GPa, shear modulus 128 GPa, Young's modulus 306 GPa, Poisson's ratio 0.20."]}, "run_times": {"this_calculation": ["The learned potential PET-OMat, finite-difference Hessian to precondition DFT's relaxation, 4 runs (8 atoms): 12 to 15 s each on 4 vCPUs (AMD EPYC), summing to 53 s.", "VASP, OFR2 relaxation in a fixed cell for the elastic constants, 2 runs (8 atoms, 2,645 k-points, 3 steps): 5.3 to 6.2 min each on 16 vCPUs.", "VASP, OFR2 relaxation in a fixed cell for the elastic constants, 2 runs (8 atoms, 2,645 k-points, 3 steps): 19 to 21 min each on 32 vCPUs.", "Together these used 24 vCPU-hours."]}}